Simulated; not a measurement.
{"formula": "Ni3Cr2Ti(PO4)6", "space_group": "R3", "property": "magnetic ground state among collinear orders", "method": {"name": "r²SCAN+U (U = 2.4 eV on Ni, 1 eV on Cr and 1.4 eV on Ti)", "program": "dft", "known_error": "On oxides and halides with a U in our tests, it told rightly whether a magnet has a net moment or is an antiferromagnet in 158 of 184, missed measured ordered moments by 0.3 μB on average, and gave an order to 10 of 11 that really have none. Its competing phases and elements may have used any of our builds. Put on one zero, their energies agreed within 0.13 meV per atom in nine of ten, but about one magnetic run in fifty ended in another state."}, "notes": ["The moments are spins alone, and a site's is that within a sphere whose radius is about 0.4 of its atom's shortest bond.", "A label such as Ni1 counts that element's sites, in the structure's order.", "The polarisation is averaged over about 0.1 eV."], "caution": "Some of these results are doubtful; see the notes after them.", "values": {"magnetic_order": "ferrimagnetic", "kind_of_order_is_decided_in_this_method": false, "net_moment_μB_per_formula_unit": 2.0, "magnetisation_T": 0.056, "site_moments_μB": {"Ni1": -1.79, "Ni2": -1.82, "Ni3": 1.53, "Cr1": 2.48, "Cr2": 2.49, "O2": -0.04, "O3": -0.17, "O5": -0.09, "O6": -0.1, "O8": -0.04}, "spin_polarisation_at_fermi_level_percent": 100, "whole_band_gap_of_the_insulating_spin_eV": 3.21, "list_of_orders_from_another_structure_or_filling": [{"order": "the ground state's order (spins opposed in none of the Cr1–Ni3 pairs at 2.81 Å, all of the Cr2–Ni1 pairs at 2.85 Å and all of the Cr1–Ni2 pairs at 2.85 Å)", "energy_meV_per_magnetic_atom": -30}, {"order": "spins opposed in all of the Cr1–Ni3 pairs at 2.81 Å, none of the Cr2–Ni1 pairs at 2.85 Å and all of the Cr1–Ni2 pairs at 2.85 Å", "energy_meV_per_magnetic_atom": -26}, {"order": "spins opposed in all of the Cr1–Ni3 pairs at 2.81 Å, all of the Cr2–Ni1 pairs at 2.85 Å and all of the Cr1–Ni2 pairs at 2.85 Å", "energy_meV_per_magnetic_atom": -26}, {"order": "Cr opposed to Ni (spins opposed in all of the Cr1–Ni3 pairs at 2.81 Å, all of the Cr2–Ni1 pairs at 2.85 Å and all of the Cr1–Ni2 pairs at 2.85 Å)", "energy_meV_per_magnetic_atom": -14.0}, {"order": "parallel spins", "energy_meV_per_magnetic_atom": 0}]}, "structure": {"cell": {"a": 8.531, "c": 19.931}, "sites": [["Ni", "3a", 0, 0, 0], ["Ni", "3a", 0, 0, 0.2168], ["Ni", "3a", 0, 0, 0.501], ["Cr", "3a", 0, 0, 0.36], ["Cr", "3a", 0, 0, 0.8578], ["Ti", "3a", 0, 0, 0.7112], ["P", "9b", 0.0006, 0.7019, 0.1078], ["P", "9b", 0.0345, 0.3652, 0.2728], ["O", "9b", 0.0094, 0.8365, 0.7852], ["O", "9b", 0.0023, 0.1753, 0.2909], ["O", "9b", 0.0073, 0.8008, 0.1715], ["O", "9b", 0.0176, 0.1991, 0.6673], ["O", "9b", 0.1516, 0.4467, 0.2117], ["O", "9b", 0.1401, 0.6807, 0.7127], ["O", "9b", 0.1608, 0.6668, 0.0959], ["O", "9b", 0.1686, 0.4838, 0.5929]], "relaxed_in": "r²SCAN+U (U = 2.4 eV on Ni, 1 eV on Cr and 1.4 eV on Ti)", "starting_structure": "a calculated one from the Materials Project"}, "ground_state": {"method": "r²SCAN+U", "program": "dft", "energy_above_hull_meV_per_atom": 120}, "notes_on_the_results": {"notes": ["By their coarse meshes of k-points, the list's energies can be several meV off.", "The magnetic order is undecided, since the lowest states are too close to rank with confidence. One of them has a net moment of 6.0 μB per formula unit, and the values are for another. Spins are parallel out to 2.81 Å, and opposed in all of the Cr2–Ni1 pairs at 2.83 Å and in all of the Cr1–Ni2 pairs at 2.85 Å.", "This is the lowest state found from 48 collinear starts. The list's distances and energies, per Ni or Cr atom, are from rougher runs with fewer k-points, on the structure to which parallel spins first relaxed. With the two compared states relaxed and with the full k-points, this state lies 7.1 meV per Ni or Cr atom below parallel spins. The list leaves out further states, from −26 up.", "Parallel spins gain 30 meV per Ni or Cr atom on leaving the crystal's symmetry, under which the electrons share a degenerate level's orbitals equally. That comes from filling some of those orbitals rather than others, together with the distortion, and mostly from the filling if the atoms hardly move. The comparison of the orders allows for it.", "The list is from before parallel spins gained 30 meV per Ni or Cr atom, so its differences hold much of that gain, and aren't couplings of the spins.", "The electrons with a U may settle in several states, and this is the lowest that a search found in this cell.", "The ground state's Fermi level lies about 0.2 eV below a gap of about 2.2 eV, with 2 holes between them for every 36 atoms. It is a half-metal, with its gap in the minority spin.", "The crystal comes out as a metal with its U, which suits insulators: a U favours moments, and an order of charges or orbitals that would open a gap can be missed."]}}